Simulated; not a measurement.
{"formula": "Cd2Ru(CN)6", "space_group": "P-31m", "property": "Seebeck coefficient against doping and temperature", "of": {"carriers": "holes"}, "method": {"name": "Boltzmann equation at a constant relaxation time, on HSE06's bands with spin–orbit coupling, as our own script fitted them to its levels and r²SCAN's", "program": "The DFT code and BoltzTraP2 26.3.1", "known_error": "In our only tests with gaps over 1 eV in r²SCAN, on three oxides and TiCoSb, whose gaps reach 2.2 eV, it fell short of all 14 measured coefficients, typically by a third."}, "notes": ["BoltzTraP2 interpolated the bands from 80 k-points that symmetry leaves distinct, and misses further points near the edges by about 1 meV.", "Each mass is that of one parabolic band with as many holes and the same conductivity or Seebeck coefficient.", "The values without an axis are for grains of all orientations side by side.", "While one sign of carrier conducts, the coefficient depends on how the relaxation time changes with energy, and not on its length. The second set of values has scattering in proportion to the density of states, which in doped crystals missed measurements by more, nearly always falling short, and sometimes had the wrong sign.", "Doping only moves the Fermi level in the static crystal's bands, which is crude at 10²¹ per cm³. Phonon drag and polarons are left out, and whether the crystal can be so doped or so heated isn't calculated.", "The remaining notes are on the crystal's structure and ground state.", "The gap in r²SCAN is typically 20 to 30% too narrow, by our tests."], "caution": "Some of these results are doubtful; see the notes after them.", "structure": {"cell": {"a": 6.355, "c": 6.623}, "sites": [["Cd", "2c", "1/3", "2/3", 0], ["Ru", "1b", 0, 0, 0.5], ["C", "6k", 0.2494, 0, 0.3155], ["N", "6k", 0.3846, 0, 0.1949]], "relaxed_in": "r²SCAN", "starting_structure": "a calculated one from the Open Quantum Materials Database"}, "values": {"net_doping_per_cm3": [1e+18, 1e+19, 1e+20, 1e+21], "seebeck_coefficient_microvolt_per_K": {"300 K": [586, 390, 212, 94], "600 K": [725, 527, 333, 161], "900 K": [788, 590, 392, 204]}, "seebeck_coefficient_with_scattering_by_density_of_states_microvolt_per_K": {"300 K": [489, 293, 118, 4], "600 K": [622, 424, 231, 67], "900 K": [698, 500, 303, 120]}, "seebeck_coefficient_by_axis_microvolt_per_K": {"a": {"300 K": [590, 394, 216, 98], "600 K": [727, 529, 334, 160], "900 K": [786, 588, 391, 201]}, "c": {"300 K": [580, 384, 206, 88], "600 K": [723, 525, 331, 163], "900 K": [790, 592, 395, 208]}}, "conductivity_over_relaxation_time_1e18_per_ohm_m_s": {"300 K": [0.014, 0.14, 1.3, 8.5], "600 K": [0.0079, 0.078, 0.76, 5.9], "900 K": [0.0052, 0.051, 0.51, 4.4]}, "conductivity_over_relaxation_time_by_axis_1e18_per_ohm_m_s": {"a": {"300 K": [0.013, 0.12, 1.2, 8.0], "600 K": [0.0072, 0.072, 0.7, 5.5], "900 K": [0.0047, 0.047, 0.46, 4.0]}, "c": {"300 K": [0.017, 0.17, 1.5, 9.5], "600 K": [0.0092, 0.091, 0.88, 6.8], "900 K": [0.006, 0.06, 0.59, 5.1]}}, "fermi_level_below_the_valence_band_top_eV": {"300 K": [-0.11, -0.05, 0.02, 0.12], "600 K": [-0.3, -0.18, -0.06, 0.07], "900 K": [-0.53, -0.35, -0.17, 0.02]}, "conductivity_mass_in_electron_masses": {"300 K": [2.0, 2.0, 2.2, 3.3], "600 K": [3.6, 3.6, 3.7, 4.8], "900 K": [5.5, 5.5, 5.6, 6.4]}, "seebeck_mass_in_electron_masses": {"300 K": [2.0, 2.1, 2.3, 3.4], "600 K": [3.0, 3.0, 3.1, 3.4], "900 K": [3.3, 3.3, 3.3, 3.3]}, "highest_power_factor_over_relaxation_time_1e10_W_per_m_K2_s": {"300 K": 7.8, "600 K": 15, "900 K": 18}, "doping_at_that_power_factor_per_cm3": {"300 K": 6e+20, "600 K": 9e+20, "900 K": 1e+21}, "seebeck_coefficient_at_that_power_factor_microvolt_per_K": {"300 K": 115, "600 K": 166, "900 K": 204}, "gap_of_these_bands_eV": 3.97}, "ground_state": {"method": "r²SCAN", "program": "dft", "energy_above_hull_meV_per_atom": 133, "magnetic_order": "none"}, "notes_on_the_results": {"notes": ["The bands are r²SCAN's, corrected by a fit to HSE06's own levels at 37 k-points. Near the edges the fit misses a point that is left out of it by about 2 meV, on average.", "The bands have a gap of 3.97 eV, against a gap of 3.11 eV in r²SCAN with spin–orbit coupling.", "Within 0.3 eV of their top, the valence bands have maxima at Γ (one valley) and at Γ (one valley, 0.13 eV lower).", "The highest power factor is sought among the dopings of 10¹⁷ to 10²¹ per cm³ that give the coefficient the carriers' own sign, and leave the Fermi level within 0.5 eV of the gap. At 900 K it is still rising at one of those limits."]}, "run_times": {"this_property": ["r²SCAN+SOC single point with band energies, 3 runs (15 atoms, 4×4×4 k-mesh): from 7 s (bands at 7 k-points) to 13 s (bands at 75 k-points) on 16 vCPUs (AMD EPYC), summing to 33 s.", "Gaussian-process model of a hybrid's correction to the bands, 3 runs: 1 s each on 4 vCPUs, summing to 3 s.", "HSE06+SOC single point with band energies, 2 runs (15 atoms, 3×3×3 k-mesh, light settings): 3.1 min (bands at 12 k-points) and 3.3 min (bands at 18 k-points) on 16 vCPUs (Intel Xeon).", "BoltzTraP2, band interpolation and Boltzmann transport (15 atoms, 5 bands, 80 irreducible k-points): 3 s on 4 vCPUs (Intel Xeon).", "BoltzTraP2, band interpolation and search for valleys (15 atoms, 5 bands, 80 irreducible k-points): 2 s on 4 vCPUs (Intel Xeon).", "Together these used 1.9 vCPU-hours."]}}